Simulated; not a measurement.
{"material": "amorphous Hf₀.₇Si₀.₃O₂ on InGaSb₂", "family": "amorphous insulators on silicon, germanium and other cubic channels", "design": {"channel": "InGaSb2", "host": "Hf", "guest": "Si", "share": 0.3, "nitrogen": 0}, "what": "one periodic stack of amorphous Hf₀.₇Si₀.₃O₂ and InGaSb₂(001), with two interfaces", "formula": "Ga24Hf40In24O126Sb40Si17", "method": "A stack is periodic, with two abrupt interfaces on InGaSb₂(001), and has no native oxide, interlayer, hydrogen or fixed charge. Both of the channel's faces end in Ga and In. The insulator has just enough extra anions to take the electrons of the faces' cut bonds. The channel is an unstrained, ordered cell of eight atoms, and not a random alloy. The insulator was melted and quenched between the faces by the learned potential PET-MAD, with every mass set to 25 u, under restraints that keep the channel whole, its back bonds free of anions, the anions apart and the film unpolarised. Then r²SCAN relaxed it for up to about eight steps at one k-point, with the channel's inner planes held, and lined up the two sides by the potentials at their atoms. The insulator's edges are medians over 6 cells of the glass alone, which PET-MAD quenched and r²SCAN relaxed. They are from PBE0 with 1/ε∞ of exact exchange, in one snapshot of PET-MAD's zero-point and 300 K vibrations. The channel's edges are HSE06's at r²SCAN's lattice, with the valence edge raised as spin–orbit coupling raises r²SCAN's. The code is our DFT code, but for the channel's lattice and spin–orbit shift and the glass's ε∞, which are VASP's.", "check_against_measurements": {"summary": "This method failed its check, against internal photoemission from one group on 12 channels and photoemission from seven groups on silicon. Between channels, a change in the insulator's conduction edge over the channel's valence edge was 0.68 eV off (root mean square), where 0.5 was allowed and predicting no change gives 0.70. A change of insulator was 0.69 eV off for electrons, against 0.64, and 0.87 for holes, against 0.92. Without silica, both were about twice as far off as predicting no change. Against internal photoemission, the conduction edges of insulators other than silica lay 0.5 eV too low on silicon, on average, and 0.5 eV too high on germanium. Barriers for holes were 0.7 eV too high on average, and Al₂O₃'s and HfO₂'s on silicon 0.9 to 2.3 eV too high. Nine of the alloy channels weren't compared, SiGe among them. The channel's gap, which the barrier for electrons subtracts, is unchecked, as are the density, the permittivity and the bonds.", "properties": {}}, "caveats": ["The potential feels no long-range field, and it sets where the ions near the interface end up, and so the interface's dipole. Melting eight pairs again in r²SCAN moved their mean barriers by up to 0.7 eV, and the standard errors leave that out.", "A stack has a gap if r²SCAN gives it over 0.3 eV at its one k-point. The others are averaged in, and the mean is unsound if they are the majority.", "By our own rule, a cell is partly crystallised if its cations' strongest Bragg peak is over half a perfect crystal's. Glassy ones have 0.15 to 0.4 of it, and some lie between.", "The hybrid's gaps of these glasses can miss those of real films by about 2 eV either way. Silica's is 9.9 eV against a measured 8.9 (Afanas'ev and Stesmans, 2000)."], "caution": "Some of these results are doubtful; see the notes after them.", "this_stack": {"electron_barrier_ev": 3.171, "hole_barrier_ev": 3.61, "r2scan_gap_at_one_k_point_ev": 0.873}, "mean_of_all_stacks": {"electron_barrier_ev": 3.314, "hole_barrier_ev": 3.467, "percent_with_a_gap": 90.0}, "partly_crystallised": false, "strongest_bragg_peak_of_the_cations": 0.178, "mean_atom_of_the_channel_faces": {"bonds_to_insulator_anions": 1.938, "bonds_to_insulator_cations": 0.062, "bonds_along_the_face": 0.0, "share_with_under_four_bonds": 0.125}, "largest_force_left_ev_angstrom": 0.099, "quench_ps": 13.8, "structure_from_learned_potential": {"lattice_angstrom": [[12.697, 0.0, 0.0], [0.0, 12.697, 0.0], [0.0, 0.0, 33.569]], "sites_fractional": [["Ga", 0.9899, 0.9848, 0.4552], ["In", 0.2763, 0.2748, 0.4647], ["Ga", 0.0204, 0.5306, 0.4733], ["In", 0.2311, 0.7208, 0.479], ["Ga", 0.4983, 0.0215, 0.4625], ["In", 0.6848, 0.2276, 0.4686], ["Ga", 0.4271, 0.4977, 0.482], ["In", 0.7854, 0.7851, 0.4887], ["Sb", 0.11, 0.3803, 0.4269], ["Sb", 0.3885, 0.1397, 0.415], ["Sb", 0.1303, 0.8634, 0.4231], ["Sb", 0.3745, 0.6306, 0.4247], ["Sb", 0.5969, 0.3937, 0.4277], ["Sb", 0.8717, 0.1394, 0.4269], ["Sb", 0.6254, 0.8745, 0.4315], ["Sb", 0.881, 0.6394, 0.4298], ["Ga", 0.001, 0.2538, 0.3788], ["In", 0.2525, 0.0025, 0.377], ["Ga", 0.9986, 0.7495, 0.3782], ["In", 0.2466, 0.4982, 0.3784], ["Ga", 0.5118, 0.2629, 0.375], ["In", 0.7496, 0.9985, 0.3793], ["Ga", 0.5065, 0.7529, 0.3807], ["In", 0.7501, 0.5015, 0.3815], ["Sb", 0.1164, 0.125, 0.331], ["Sb", 0.3836, 0.375, 0.331], ["Sb", 0.1164, 0.625, 0.331], ["Sb", 0.3836, 0.875, 0.331], ["Sb", 0.6164, 0.125, 0.331], ["Sb", 0.8836, 0.375, 0.331], ["Sb", 0.6164, 0.625, 0.331], ["Sb", 0.8836, 0.875, 0.331], ["Ga", 0.0, 0.0, 0.2837], ["In", 0.25, 0.25, 0.2837], ["Ga", 0.0, 0.5, 0.2837], ["In", 0.25, 0.75, 0.2837], ["Ga", 0.5, 0.0, 0.2837], ["In", 0.75, 0.25, 0.2837], ["Ga", 0.5, 0.5, 0.2837], ["In", 0.75, 0.75, 0.2837], ["Sb", 0.1164, 0.375, 0.2364], ["Sb", 0.3836, 0.125, 0.2364], ["Sb", 0.1164, 0.875, 0.2364], ["Sb", 0.3836, 0.625, 0.2364], ["Sb", 0.6164, 0.375, 0.2364], ["Sb", 0.8836, 0.125, 0.2364], ["Sb", 0.6164, 0.875, 0.2364], ["Sb", 0.8836, 0.625, 0.2364], ["Ga", 0.0, 0.25, 0.1891], ["In", 0.25, 0.0, 0.1891], ["Ga", 0.0, 0.75, 0.1891], ["In", 0.25, 0.5, 0.1891], ["Ga", 0.5, 0.25, 0.1891], ["In", 0.75, 0.0, 0.1891], ["Ga", 0.5, 0.75, 0.1891], ["In", 0.75, 0.5, 0.1891], ["Sb", 0.1164, 0.125, 0.1418], ["Sb", 0.3836, 0.375, 0.1418], ["Sb", 0.1164, 0.625, 0.1418], ["Sb", 0.3836, 0.875, 0.1418], ["Sb", 0.6164, 0.125, 0.1418], ["Sb", 0.8836, 0.375, 0.1418], ["Sb", 0.6164, 0.625, 0.1418], ["Sb", 0.8836, 0.875, 0.1418], ["Ga", 0.9988, 0.9964, 0.0917], ["In", 0.2447, 0.2524, 0.0948], ["Ga", 0.9979, 0.5024, 0.0956], ["In", 0.2582, 0.7399, 0.0943], ["Ga", 0.4991, 0.0026, 0.0963], ["In", 0.7612, 0.2382, 0.0939], ["Ga", 0.5043, 0.4998, 0.0941], ["In", 0.7555, 0.7461, 0.0905], ["Sb", 0.1017, 0.3722, 0.0484], ["Sb", 0.3861, 0.131, 0.0516], ["Sb", 0.1184, 0.8563, 0.048], ["Sb", 0.3876, 0.6161, 0.044], ["Sb", 0.6401, 0.3834, 0.052], ["Sb", 0.8732, 0.1073, 0.0398], ["Sb", 0.6073, 0.8765, 0.0484], ["Sb", 0.9053, 0.6221, 0.0418], ["Ga", 0.9736, 0.2622, 0.999], ["In", 0.2706, 0.9785, 0.0118], ["Ga", 0.0618, 0.7053, 0.9919], ["In", 0.2413, 0.4896, 0.0019], ["Ga", 0.5209, 0.2552, 0.012], ["In", 0.7287, 0.9729, 0.9886], ["Ga", 0.4751, 0.7743, 0.9997], ["In", 0.7826, 0.4801, 0.9972], ["O", 0.908, 0.0153, 0.9407], ["O", 0.7369, 0.2203, 0.9044], ["O", 0.3658, 0.8606, 0.982], ["Si", 0.631, 0.8608, 0.5655], ["Hf", 0.37, 0.9153, 0.5483], ["O", 0.1212, 0.6096, 0.6845], ["O", 0.7855, 0.404, 0.8744], ["Si", 0.971, 0.1714, 0.5705], ["Si", 0.9971, 0.3688, 0.6836], ["O", 0.2124, 0.1934, 0.6262], ["O", 0.4617, 0.9469, 0.8186], ["Hf", 0.2475, 0.6282, 0.9143], ["Hf", 0.8911, 0.7634, 0.5906], ["Hf", 0.7621, 0.1484, 0.7818], ["O", 0.1356, 0.3176, 0.849], ["O", 0.9244, 0.0552, 0.5581], ["Hf", 0.25, 0.7267, 0.805], ["O", 0.088, 0.1775, 0.5501], ["O", 0.8214, 0.948, 0.865], ["O", 0.0916, 0.0569, 0.6637], ["O", 0.3746, 0.8201, 0.6039], ["O", 0.3708, 0.0069, 0.655], ["Hf", 0.7466, 0.3242, 0.5749], ["Si", 0.0978, 0.9743, 0.7006], ["Si", 0.5659, 0.5351, 0.8615], ["Hf", 0.3502, 0.0619, 0.7171], ["Hf", 0.4786, 0.1408, 0.8152], ["O", 0.4116, 0.7591, 0.7806], ["Hf", 0.2986, 0.47, 0.8395], ["O", 0.9995, 0.761, 0.9483], ["O", 0.6025, 0.2955, 0.6777], ["Si", 0.7614, 0.8401, 0.8501], ["O", 0.9013, 0.1314, 0.8096], ["Si", 0.1692, 0.0927, 0.5308], ["O", 0.0144, 0.3977, 0.9043], ["O", 0.4013, 0.231, 0.6481], ["O", 0.7381, 0.7984, 0.5505], ["Hf", 0.5434, 0.1136, 0.9313], ["O", 0.6882, 0.0282, 0.9315], ["O", 0.6745, 0.6883, 0.7444], ["O", 0.1846, 0.1668, 0.9019], ["Hf", 0.276, 0.3254, 0.6649], ["Si", 0.4666, 0.8762, 0.7773], ["Si", 0.5305, 0.9341, 0.86], ["O", 0.9838, 0.4654, 0.6505], ["Hf", 0.0309, 0.2147, 0.8182], ["O", 0.2728, 0.2055, 0.7069], ["O", 0.9894, 0.918, 0.8007], ["Hf", 0.5309, 0.314, 0.6227], ["Hf", 0.8124, 0.0795, 0.898], ["Hf", 0.8454, 0.5539, 0.6433], ["O", 0.7775, 0.8324, 0.9554], ["Si", 0.3815, 0.5524, 0.6352], ["O", 0.4614, 0.0162, 0.5825], ["O", 0.9064, 0.816, 0.7409], ["O", 0.0883, 0.2777, 0.675], ["O", 0.8689, 0.6318, 0.6978], ["O", 0.7014, 0.8432, 0.6884], ["O", 0.6119, 0.6426, 0.8777], ["O", 0.8049, 0.7598, 0.885], ["O", 0.6386, 0.4664, 0.828], ["Hf", 0.1469, 0.5245, 0.7388], ["O", 0.5143, 0.2896, 0.7474], ["Hf", 0.7962, 0.4023, 0.8075], ["O", 0.189, 0.4209, 0.633], ["Hf", 0.7546, 0.3275, 0.7098], ["O", 0.8313, 0.2956, 0.7609], ["Hf", 0.5172, 0.4172, 0.7839], ["O", 0.4913, 0.5392, 0.7487], ["O", 0.9345, 0.471, 0.5118], ["Si", 0.2371, 0.1022, 0.8638], ["O", 0.8075, 0.9837, 0.7611], ["Si", 0.7255, 0.8115, 0.6436], ["Hf", 0.1239, 0.5534, 0.6248], ["O", 0.8419, 0.472, 0.5862], ["O", 0.2538, 0.7793, 0.9122], ["O", 0.1645, 0.6159, 0.9686], ["O", 0.9468, 0.3609, 0.823], ["O", 0.4425, 0.5829, 0.5249], ["O", 0.0567, 0.2161, 0.9567], ["O", 0.175, 0.5006, 0.8847], ["Hf", 0.7571, 0.5684, 0.7347], ["Hf", 0.6842, 0.7007, 0.9288], ["Si", 0.9294, 0.5276, 0.5546], ["O", 0.6369, 0.8646, 0.8528], ["O", 0.3535, 0.5836, 0.6802], ["O", 0.0351, 0.9361, 0.8916], ["Hf", 0.4183, 0.3961, 0.9291], ["O", 0.752, 0.4756, 0.681], ["Si", 0.9758, 0.9544, 0.5365], ["O", 0.5619, 0.7358, 0.9599], ["Hf", 0.0484, 0.4674, 0.8473], ["O", 0.027, 0.4287, 0.7243], ["Hf", 0.7252, 0.8352, 0.7474], ["Si", 0.9287, 0.938, 0.7593], ["O", 0.4629, 0.2156, 0.5778], ["O", 0.5774, 0.1141, 0.4938], ["O", 0.8459, 0.5571, 0.7827], ["O", 0.4598, 0.8775, 0.8927], ["O", 0.6909, 0.1833, 0.7255], ["O", 0.21, 0.9884, 0.7206], ["O", 0.9718, 0.6777, 0.6328], ["O", 0.2405, 0.9809, 0.8793], ["O", 0.5192, 0.8107, 0.5496], ["Hf", 0.9493, 0.6959, 0.8011], ["O", 0.4563, 0.5193, 0.8354], ["O", 0.4498, 0.3534, 0.9831], ["Hf", 0.3318, 0.9131, 0.9242], ["O", 0.044, 0.5326, 0.5757], ["O", 0.9404, 0.1805, 0.89], ["Hf", 0.1122, 0.9152, 0.8379], ["O", 0.5904, 0.1508, 0.9858], ["O", 0.5497, 0.0597, 0.8693], ["O", 0.8221, 0.8748, 0.6243], ["O", 0.9945, 0.8568, 0.5652], ["O", 0.558, 0.4487, 0.8979], ["O", 0.2883, 0.6345, 0.8501], ["O", 0.3728, 0.3738, 0.4942], ["O", 0.8692, 0.3452, 0.97], ["Hf", 0.4104, 0.6577, 0.7275], ["O", 0.3016, 0.7734, 0.5327], ["O", 0.2304, 0.1414, 0.4948], ["O", 0.1189, 0.2406, 0.7719], ["O", 0.8014, 0.7901, 0.808], ["O", 0.0734, 0.854, 0.6864], ["O", 0.5906, 0.8705, 0.7683], ["O", 0.3753, 0.5517, 0.9278], ["Hf", 0.5864, 0.1269, 0.5555], ["O", 0.8862, 0.2586, 0.5604], ["O", 0.4538, 0.7752, 0.6889], ["O", 0.4066, 0.9588, 0.4963], ["O", 0.5221, 0.2873, 0.8295], ["O", 0.1327, 0.0877, 0.8337], ["O", 0.2635, 0.6415, 0.753], ["O", 0.3441, 0.1483, 0.8491], ["O", 0.3207, 0.3603, 0.8823], ["O", 0.0384, 0.6521, 0.7535], ["O", 0.6511, 0.9833, 0.5566], ["Hf", 0.2645, 0.2745, 0.7602], ["O", 0.9086, 0.9166, 0.4965], ["O", 0.6768, 0.2601, 0.5292], ["O", 0.7421, 0.5763, 0.9512], ["O", 0.4039, 0.4238, 0.6363], ["O", 0.6874, 0.4296, 0.7549], ["O", 0.2469, 0.4035, 0.7196], ["O", 0.3641, 0.1467, 0.7712], ["O", 0.5013, 0.1116, 0.7032], ["O", 0.0865, 0.9965, 0.5147], ["O", 0.6295, 0.4108, 0.5978], ["Hf", 0.6353, 0.3169, 0.8723], ["O", 0.8865, 0.3059, 0.681], ["O", 0.1591, 0.4964, 0.8016], ["O", 0.3519, 0.384, 0.7921], ["O", 0.2551, 0.0381, 0.5627], ["O", 0.244, 0.8778, 0.8098], ["O", 0.478, 0.6149, 0.6143], ["Hf", 0.0716, 0.0687, 0.9297], ["O", 0.52, 0.2594, 0.9113], ["O", 0.4074, 0.05, 0.9404], ["O", 0.7247, 0.2647, 0.8233], ["Hf", 0.9072, 0.853, 0.9209], ["O", 0.6157, 0.8459, 0.617], ["Hf", 0.1641, 0.3293, 0.9099], ["O", 0.1199, 0.6152, 0.4932], ["Hf", 0.006, 0.717, 0.6977], ["Hf", 0.4595, 0.8745, 0.6463], ["Si", 0.0953, 0.1731, 0.6459], ["O", 0.6611, 0.2068, 0.6019], ["Hf", 0.407, 0.679, 0.5669], ["O", 0.2837, 0.5956, 0.6048], ["Hf", 0.3562, 0.1189, 0.6099], ["O", 0.4109, 0.9391, 0.7427], ["O", 0.0925, 0.7514, 0.8243], ["Si", 0.5661, 0.2122, 0.7143], ["O", 0.9633, 0.5952, 0.8442], ["O", 0.2542, 0.3853, 0.9537], ["Hf", 0.8777, 0.321, 0.9101], ["O", 0.6188, 0.0982, 0.7944], ["O", 0.0001, 0.0077, 0.7299], ["O", 0.1824, 0.9955, 0.9584], ["O", 0.8849, 0.648, 0.5503], ["O", 0.757, 0.6891, 0.6299], ["O", 0.9948, 0.1803, 0.6174]]}, "structure_after_r2scan": {"lattice_angstrom": [[12.697, 0.0, 0.0], [0.0, 12.697, 0.0], [0.0, 0.0, 33.569]], "sites_fractional": [["Ga", 0.9862, 0.9843, 0.455], ["In", 0.2755, 0.2751, 0.4651], ["Ga", 0.0181, 0.5311, 0.4728], ["In", 0.2256, 0.7195, 0.4774], ["Ga", 0.5048, 0.0242, 0.4633], ["In", 0.6967, 0.2322, 0.4654], ["Ga", 0.4298, 0.4944, 0.4808], ["In", 0.7822, 0.7849, 0.4891], ["Sb", 0.1087, 0.3793, 0.4277], ["Sb", 0.3895, 0.1402, 0.4164], ["Sb", 0.1272, 0.8654, 0.4235], ["Sb", 0.374, 0.631, 0.4249], ["Sb", 0.5973, 0.3953, 0.4273], ["Sb", 0.8758, 0.14, 0.4262], ["Sb", 0.623, 0.8718, 0.4323], ["Sb", 0.8813, 0.6431, 0.43], ["Ga", 0.0034, 0.2554, 0.3777], ["In", 0.2534, 0.0037, 0.3775], ["Ga", 0.9982, 0.7504, 0.3775], ["In", 0.2459, 0.4973, 0.3787], ["Ga", 0.5109, 0.2624, 0.3749], ["In", 0.7485, 0.9969, 0.3798], ["Ga", 0.5046, 0.7514, 0.38], ["In", 0.751, 0.5042, 0.3817], ["Sb", 0.1164, 0.125, 0.331], ["Sb", 0.3836, 0.375, 0.331], ["Sb", 0.1164, 0.625, 0.331], ["Sb", 0.3836, 0.875, 0.331], ["Sb", 0.6164, 0.125, 0.331], ["Sb", 0.8836, 0.375, 0.331], ["Sb", 0.6164, 0.625, 0.331], ["Sb", 0.8836, 0.875, 0.331], ["Ga", 0.0, 0.0, 0.2837], ["In", 0.25, 0.25, 0.2837], ["Ga", 0.0, 0.5, 0.2837], ["In", 0.25, 0.75, 0.2837], ["Ga", 0.5, 0.0, 0.2837], ["In", 0.75, 0.25, 0.2837], ["Ga", 0.5, 0.5, 0.2837], ["In", 0.75, 0.75, 0.2837], ["Sb", 0.1164, 0.375, 0.2364], ["Sb", 0.3836, 0.125, 0.2364], ["Sb", 0.1164, 0.875, 0.2364], ["Sb", 0.3836, 0.625, 0.2364], ["Sb", 0.6164, 0.375, 0.2364], ["Sb", 0.8836, 0.125, 0.2364], ["Sb", 0.6164, 0.875, 0.2364], ["Sb", 0.8836, 0.625, 0.2364], ["Ga", 0.0, 0.25, 0.1891], ["In", 0.25, 0.0, 0.1891], ["Ga", 0.0, 0.75, 0.1891], ["In", 0.25, 0.5, 0.1891], ["Ga", 0.5, 0.25, 0.1891], ["In", 0.75, 0.0, 0.1891], ["Ga", 0.5, 0.75, 0.1891], ["In", 0.75, 0.5, 0.1891], ["Sb", 0.1164, 0.125, 0.1418], ["Sb", 0.3836, 0.375, 0.1418], ["Sb", 0.1164, 0.625, 0.1418], ["Sb", 0.3836, 0.875, 0.1418], ["Sb", 0.6164, 0.125, 0.1418], ["Sb", 0.8836, 0.375, 0.1418], ["Sb", 0.6164, 0.625, 0.1418], ["Sb", 0.8836, 0.875, 0.1418], ["Ga", 0.9985, 0.9954, 0.092], ["In", 0.2432, 0.2528, 0.0951], ["Ga", 0.9995, 0.5007, 0.0953], ["In", 0.2567, 0.7408, 0.094], ["Ga", 0.4986, 0.0034, 0.0963], ["In", 0.7578, 0.2401, 0.0948], ["Ga", 0.5037, 0.5016, 0.0943], ["In", 0.7562, 0.7448, 0.0909], ["Sb", 0.1007, 0.3691, 0.0473], ["Sb", 0.3849, 0.1325, 0.0517], ["Sb", 0.1172, 0.8573, 0.0467], ["Sb", 0.385, 0.6141, 0.0436], ["Sb", 0.6394, 0.3864, 0.052], ["Sb", 0.865, 0.1015, 0.0424], ["Sb", 0.6037, 0.8713, 0.0489], ["Sb", 0.9059, 0.621, 0.0416], ["Ga", 0.9656, 0.2532, 0.0024], ["In", 0.27, 0.9816, 0.0115], ["Ga", 0.0657, 0.7004, 0.9925], ["In", 0.245, 0.4822, 0.0006], ["Ga", 0.5138, 0.2633, 0.0132], ["In", 0.7341, 0.9586, 0.9908], ["Ga", 0.4718, 0.7707, 0.9993], ["In", 0.7846, 0.4771, 0.997], ["O", 0.9064, 0.001, 0.9424], ["O", 0.7359, 0.2166, 0.9043], ["O", 0.3643, 0.8607, 0.9824], ["Si", 0.6222, 0.8633, 0.5662], ["Hf", 0.3634, 0.9149, 0.5491], ["O", 0.1188, 0.6139, 0.6825], ["O", 0.7903, 0.3984, 0.8734], ["Si", 0.9682, 0.1765, 0.5705], ["Si", 0.9936, 0.3716, 0.6823], ["O", 0.2095, 0.1951, 0.6261], ["O", 0.4604, 0.9465, 0.8205], ["Hf", 0.2479, 0.6269, 0.9135], ["Hf", 0.8824, 0.7714, 0.5908], ["Hf", 0.7599, 0.1492, 0.7804], ["O", 0.1477, 0.3214, 0.8419], ["O", 0.9156, 0.0657, 0.5547], ["Hf", 0.2487, 0.7272, 0.8035], ["O", 0.0853, 0.1818, 0.5501], ["O", 0.814, 0.9509, 0.8646], ["O", 0.0955, 0.059, 0.6655], ["O", 0.3581, 0.8119, 0.6039], ["O", 0.3521, 0.0076, 0.6583], ["Hf", 0.7468, 0.337, 0.5729], ["Si", 0.0952, 0.978, 0.7027], ["Si", 0.5687, 0.5346, 0.8602], ["Hf", 0.3446, 0.0624, 0.7189], ["Hf", 0.4762, 0.1402, 0.8157], ["O", 0.4104, 0.7598, 0.7804], ["Hf", 0.3008, 0.4732, 0.8366], ["O", 0.0007, 0.7512, 0.9486], ["O", 0.6003, 0.2926, 0.6751], ["Si", 0.759, 0.8402, 0.8501], ["O", 0.9051, 0.1361, 0.8054], ["Si", 0.1649, 0.0954, 0.5308], ["O", 0.0201, 0.3824, 0.9001], ["O", 0.4002, 0.2317, 0.6452], ["O", 0.7311, 0.8039, 0.5513], ["Hf", 0.5407, 0.1142, 0.933], ["O", 0.6847, 0.0252, 0.9363], ["O", 0.6734, 0.6888, 0.746], ["O", 0.1756, 0.1688, 0.9004], ["Hf", 0.2753, 0.3275, 0.6629], ["Si", 0.4644, 0.8771, 0.7789], ["Si", 0.53, 0.9348, 0.8617], ["O", 0.9796, 0.4686, 0.6495], ["Hf", 0.0355, 0.2157, 0.8128], ["O", 0.2775, 0.21, 0.7057], ["O", 0.9863, 0.9188, 0.8], ["Hf", 0.5307, 0.3105, 0.6201], ["Hf", 0.8074, 0.0722, 0.9019], ["Hf", 0.8416, 0.5595, 0.6433], ["O", 0.7783, 0.8227, 0.9561], ["Si", 0.3808, 0.5525, 0.6335], ["O", 0.4475, 0.9948, 0.5921], ["O", 0.902, 0.8179, 0.7404], ["O", 0.0839, 0.2795, 0.6739], ["O", 0.8656, 0.6342, 0.6981], ["O", 0.6948, 0.8432, 0.6889], ["O", 0.6139, 0.6419, 0.8767], ["O", 0.8054, 0.759, 0.8841], ["O", 0.6415, 0.4651, 0.8273], ["Hf", 0.1464, 0.5287, 0.736], ["O", 0.5131, 0.2936, 0.7447], ["Hf", 0.7979, 0.4008, 0.8065], ["O", 0.1844, 0.4222, 0.6323], ["Hf", 0.7501, 0.3287, 0.7084], ["O", 0.8282, 0.2968, 0.759], ["Hf", 0.5193, 0.4198, 0.7819], ["O", 0.491, 0.5434, 0.7479], ["O", 0.9282, 0.4772, 0.5116], ["Si", 0.2326, 0.101, 0.8636], ["O", 0.8025, 0.9843, 0.7617], ["Si", 0.7159, 0.8148, 0.6437], ["Hf", 0.1227, 0.5552, 0.6237], ["O", 0.8366, 0.4844, 0.5854], ["O", 0.2555, 0.7775, 0.9126], ["O", 0.1677, 0.6113, 0.9681], ["O", 0.9505, 0.3601, 0.8198], ["O", 0.4414, 0.5818, 0.5235], ["O", 0.0455, 0.1846, 0.9654], ["O", 0.1751, 0.5004, 0.8822], ["Hf", 0.7538, 0.5692, 0.7343], ["Hf", 0.6835, 0.6975, 0.9291], ["Si", 0.9251, 0.5379, 0.5535], ["O", 0.6339, 0.8616, 0.8543], ["O", 0.3551, 0.5837, 0.6787], ["O", 0.0307, 0.9248, 0.8903], ["Hf", 0.4222, 0.3971, 0.9281], ["O", 0.7488, 0.4781, 0.6801], ["Si", 0.9693, 0.9612, 0.5363], ["O", 0.5614, 0.732, 0.9602], ["Hf", 0.0503, 0.4668, 0.8439], ["O", 0.0255, 0.432, 0.7228], ["Hf", 0.7206, 0.8365, 0.7474], ["Si", 0.9238, 0.9396, 0.7591], ["O", 0.4684, 0.2007, 0.5763], ["O", 0.5923, 0.1188, 0.4907], ["O", 0.8447, 0.557, 0.7816], ["O", 0.4585, 0.8815, 0.895], ["O", 0.687, 0.1842, 0.7247], ["O", 0.2024, 0.9944, 0.7264], ["O", 0.9642, 0.6857, 0.633], ["O", 0.232, 0.9811, 0.88], ["O", 0.5123, 0.8097, 0.5504], ["Hf", 0.9472, 0.6966, 0.7995], ["O", 0.4592, 0.5198, 0.8343], ["O", 0.4469, 0.3642, 0.9835], ["Hf", 0.3267, 0.9145, 0.9253], ["O", 0.0386, 0.5417, 0.5754], ["O", 0.9381, 0.1686, 0.8943], ["Hf", 0.1094, 0.9141, 0.8374], ["O", 0.583, 0.1619, 0.9858], ["O", 0.5533, 0.0599, 0.8705], ["O", 0.8115, 0.8805, 0.6246], ["O", 0.985, 0.8685, 0.5674], ["O", 0.5609, 0.4481, 0.8966], ["O", 0.2883, 0.6356, 0.8484], ["O", 0.3707, 0.3739, 0.4953], ["O", 0.8717, 0.3417, 0.9694], ["Hf", 0.4094, 0.6619, 0.7256], ["O", 0.2992, 0.7752, 0.5301], ["O", 0.2247, 0.1414, 0.4941], ["O", 0.118, 0.2397, 0.7659], ["O", 0.7989, 0.7913, 0.8079], ["O", 0.0756, 0.8568, 0.6885], ["O", 0.5881, 0.8725, 0.7695], ["O", 0.3759, 0.5518, 0.9266], ["Hf", 0.5979, 0.1369, 0.5517], ["O", 0.8887, 0.2706, 0.5632], ["O", 0.4497, 0.7811, 0.6881], ["O", 0.4189, 0.9771, 0.5028], ["O", 0.5221, 0.2866, 0.8287], ["O", 0.1327, 0.0887, 0.8316], ["O", 0.262, 0.6465, 0.7502], ["O", 0.3436, 0.1439, 0.8516], ["O", 0.3265, 0.3646, 0.8794], ["O", 0.0357, 0.6539, 0.7519], ["O", 0.6381, 0.9867, 0.5571], ["Hf", 0.2644, 0.2801, 0.7582], ["O", 0.9049, 0.918, 0.4967], ["O", 0.6843, 0.2685, 0.5264], ["O", 0.7402, 0.5722, 0.9509], ["O", 0.4022, 0.4235, 0.6346], ["O", 0.685, 0.43, 0.754], ["O", 0.2455, 0.4072, 0.7175], ["O", 0.3614, 0.1534, 0.7721], ["O", 0.4963, 0.1114, 0.7025], ["O", 0.0827, 0.9986, 0.516], ["O", 0.6224, 0.4144, 0.5955], ["Hf", 0.636, 0.3143, 0.8714], ["O", 0.8828, 0.309, 0.6802], ["O", 0.1592, 0.5022, 0.7986], ["O", 0.3539, 0.3894, 0.7894], ["O", 0.2512, 0.0416, 0.5628], ["O", 0.2453, 0.8766, 0.812], ["O", 0.4759, 0.6151, 0.6121], ["Hf", 0.0669, 0.0645, 0.9302], ["O", 0.5193, 0.2601, 0.9112], ["O", 0.4041, 0.0524, 0.9421], ["O", 0.7255, 0.2636, 0.8223], ["Hf", 0.9096, 0.8435, 0.9211], ["O", 0.6069, 0.8473, 0.6172], ["Hf", 0.176, 0.3325, 0.9035], ["O", 0.1213, 0.6094, 0.4939], ["Hf", 0.0028, 0.7211, 0.6965], ["Hf", 0.4434, 0.8788, 0.6432], ["Si", 0.093, 0.1731, 0.6459], ["O", 0.6674, 0.2151, 0.5994], ["Hf", 0.4032, 0.6782, 0.5648], ["O", 0.281, 0.5931, 0.6038], ["Hf", 0.3512, 0.1138, 0.6111], ["O", 0.4074, 0.9439, 0.7458], ["O", 0.0902, 0.752, 0.8223], ["Si", 0.5626, 0.2119, 0.7126], ["O", 0.9653, 0.5943, 0.8421], ["O", 0.2554, 0.3805, 0.951], ["Hf", 0.8794, 0.3136, 0.9099], ["O", 0.6155, 0.1002, 0.7938], ["O", 0.9921, 0.0105, 0.7292], ["O", 0.1845, 0.9912, 0.9571], ["O", 0.8816, 0.6588, 0.5486], ["O", 0.7502, 0.6931, 0.6302], ["O", 0.9922, 0.1714, 0.6174]]}, "definitions": "The barrier for holes is the channel's valence edge less the insulator's, and that for electrons is the insulator's conduction edge less the channel's. By our own rule, the glass's valence edge passes over one filled level for every 20 anions, which in oxides usually puts it 0.2 to 0.7 eV under the highest, and with nitrogen can put it further. Its conduction edge passes over up to as many empty levels that are spread over fewer than ten atoms.", "notes_on_the_results": {"caveats": ["The channel has next to no gap in this calculation, and any that the real one has would lower the barrier for electrons."]}, "run_times": ["r²SCAN and HSE06 on the channel's crystal in our DFT code (8 atoms): 296 s on 16 vCPUs (Intel Xeon).", "melt, quench and vibrations of the glass with PET-MAD, 6 runs (102 atoms): 1,969 to 2,621 s each on 4 vCPUs (AMD EPYC).", "r²SCAN relaxation of the glass in our DFT code, 6 runs (102 atoms): 174 to 953 s each on 16 vCPUs (AMD EPYC, Intel Xeon).", "levels of the glass in our DFT code, once with HSE06 and twice with dielectric-dependent PBE0, 6 runs (102 atoms): 341 to 704 s each on 16 vCPUs (AMD EPYC, Intel Xeon).", "melt and quench of the insulator on the channel with PET-MAD, 10 runs (271 atoms): 884 to 1,641 s each on 16 vCPUs (AMD EPYC, Intel Xeon).", "r²SCAN relaxation of the stack in our DFT code, 10 runs (271 atoms): 520 to 1,598 s each on 16 vCPUs (AMD EPYC, Intel Xeon)."]}